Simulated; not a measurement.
{"formula": "YSc3As4", "space_group": "Cmmm", "property": "Bader charges", "method": {"name": "r²SCAN, with Bader's analysis of the density", "program": "our DFT code", "known_error": "In our tests on over 100 crystals, our DFT code's and VASP's mean charges of an element differed by 0.01 e in the median, and by about 0.3 e at most, in perchlorates, where our DFT code's match a calculation with all the electrons."}, "notes": ["A Bader charge is not an oxidation state: in a salt it's usually smaller, and in an alloy it also counts how the atoms share the space.", "Our own script averages the atoms' charges, and gives any maximum of the density on a bond between two like atoms of a non-metal or metalloid to those atoms.", "Electrons between the atoms, as in an electride, count as an atom's unless the density has a maximum there."], "values": {"mean_charges_e": {"Y": 1.79, "Sc": 1.69, "As": -1.71}, "mean_basin_volumes_Å3": {"Y": 14.9, "Sc": 11.3, "As": 31.0}}, "structure": {"cell": {"a": 7.869, "b": 11.137, "c": 3.94}, "sites": [["Y", "2a", 0, 0, 0], ["Sc", "2b", 0.5, 0, 0], ["Sc", "4f", 0.25, 0.25, 0.5], ["As", "4h", 0.2604, 0, 0.5], ["As", "4i", 0, 0.2552, 0]], "relaxed_in": "r²SCAN", "starting_structure": "a calculated one from the Alexandria database"}, "ground_state": {"method": "r²SCAN", "program": "our DFT code", "energy_above_hull_meV_per_atom": 21, "magnetic_order": "none"}, "run_times": {"this_property": ["Our DFT code, r²SCAN single point with Bader charges (8 atoms, 540 k-points): 22 s on 4 vCPUs (AMD EPYC)."]}}